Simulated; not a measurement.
{"formula": "Y3In5O12", "space_group": "Ia-3d", "property": "spin–orbit splittings at the band edges", "method": {"name": "r²SCAN with spin–orbit coupling", "program": "dft", "known_error": "In our tests on 11 semiconductors with no atom heavier than tellurium, r²SCAN's split-off energies were typically 5% under the measured ones (in Carrier and Wei, arXiv:cond-mat/0403409), while its gaps are usually too narrow, and its spin splittings have had only one test against measurement (Sakano et al., arXiv:1205.3005)."}, "notes": ["The bands, and so the gap, were made self-consistent with spin–orbit coupling, with no atom moved.", "The crystal has an inversion, which with time reversal keeps every level twofold, so no band's spins are split.", "The remaining notes are on the crystal's structure and ground state.", "The gap of an oxide of Zn, Cd, In or tetravalent Sn in r²SCAN is often half the real one."], "structure": {"cell": {"a": 13.002}, "sites": [["Y", "24c", 0.125, 0, 0.25], ["In", "16a", 0, 0, 0], ["In", "24d", 0.375, 0, 0.25], ["O", "96h", 0.0208, 0.064, 0.6525]], "relaxed_in": "r²SCAN", "starting_structure": "a calculated one from the Alexandria database"}, "values": {"r²SCAN_gap_without_the_coupling_eV": 2.5, "r²SCAN_gap_with_the_coupling_eV": 2.5, "valence_top_at": "Γ", "conduction_bottom_at": "Γ", "valence_spin_splitting_meV": 0, "valence_spin_splitting_coefficient_α_eV_Å": 0, "conduction_spin_splitting_meV": 0, "conduction_spin_splitting_coefficient_α_eV_Å": 0}, "ground_state": {"method": "r²SCAN", "program": "dft", "energy_above_hull_meV_per_atom": 105, "magnetic_order": "none"}, "notes_on_the_results": {"notes": ["Without the coupling, the valence edge at Γ is a threefold level. With it, the second pair of levels there lies 3.3 meV lower than the first, and the third 3.3 meV lower. The closest fit to one threefold level has a split-off energy of 3.3 meV. That doesn't count as a value, since without the coupling another level lies only 20 meV beyond it, and may be among those pairs.", "Without the coupling, the conduction edge isn't a threefold level that lies clear of the other bands, so it gets no split-off energy."]}, "run_times": {"this_property": ["r²SCAN+SOC single point with band energies (80 atoms, 2×2×2 k-mesh, with a search for the band edges over many further k-points): 93 s on 16 vCPUs (Intel Xeon)."]}}